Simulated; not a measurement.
{"formula": "TaNbMo6", "space_group": "Amm2", "property": "optical response and colour of a metal", "method": {"name": "r²SCAN", "program": "dft", "known_error": "In our tests on 21 metals, its reflectance near 633 nm missed the measured one by 4 percentage points in the median, but by 19 to 28 in copper, TiN and AuAl₂, and in an earlier test by 38 in VN."}, "notes": ["The spectrum is that of independent particles, without local fields or spin–orbit coupling. The free electrons' damping isn't calculated, but taken as 0.1 eV. The transitions between bands are smeared by 0.1 eV, and their lifetimes, which would smooth peaks and dips, are left out.", "A reflectance is a flat surface's at normal incidence, and the colour is that of its mirror reflection in daylight. They and ε are means over polarisations. The film is free-standing and has that mean ε, and the sunlight is AM1.5G. The sphere is far smaller than the wavelength, and a value for a range is a mean over photon energy.", "The lowest plasmon is taken as the first energy at which ε₁ rises through zero with an ε₂ under 2, or under 5 if that zero is sharp. The strongest peak of energy loss can lie far higher. Over 8 eV ε₁ often grazes zero, so the plasmon can be many eV wide, and another zero could have counted. Its energy hasn't been tested against measurement."], "structure": {"cell": {"a": 4.508, "b": 8.984, "c": 6.375}, "sites": [["Ta", "2a", 0, 0, 0], ["Nb", "2b", 0.5, 0, 0.258], ["Mo", "2a", 0, 0, 0.5054], ["Mo", "2b", 0.5, 0, 0.7513], ["Mo", "4d", 0, 0.2499, 0.2526], ["Mo", "4e", 0.5, 0.2487, 0.0041]], "relaxed_in": "r²SCAN", "starting_structure": "a calculated one from the Alexandria database"}, "values": {"unscreened_plasma_energy_of_free_electrons_eV": 6.81, "least_unscreened_plasma_energy_over_polarisations_eV": 6.31, "polarisation_of_plasmon_and_onset": "along a", "lowest_plasmon_eV": 11.05, "interband_onset_eV": null, "reflectance_percent": {"450 nm": 61, "550 nm": 60, "633 nm": 62, "650 nm": 62}, "permittivity_at_633_nm": {"ε1": -2.7, "ε2": 30}, "interband_ε2": {"0.5 eV": 86, "0.75 eV": 34, "1 eV": 38, "1.25 eV": 39, "1.5 eV": 34, "2 eV": 29, "3 eV": 21, "5 eV": 20}, "plasmonic_quality_−ε1/ε2_at_633_nm": 0.09, "colour_CIELAB": {"L*": 82, "a*": 0, "b*": 0, "C*": 0}, "sunlight_absorbed_by_an_opaque_piece_percent": 33, "daylight_through_a_10_nm_film_percent": 14, "width_of_hyperbolic_range_eV": 0.0, "absorption_of_a_small_sphere_in_water_um2_per_um3": {"400 to 700 nm": 10, "700 to 1350 nm": 3.6}, "mean_interband_ε2_from_800_to_2500_nm": 40}, "ground_state": {"method": "r²SCAN", "program": "dft", "energy_above_hull_meV_per_atom": 27, "magnetic_order": "none"}, "notes_on_the_results": {"notes": ["The free electrons' plasma energy is 6.81 eV (7.2 along a, 6.3 along b and 6.9 along c). The plasmon is given for light polarised along a, where the crystal conducts best. That polarisation's ε₁ first rises through zero at 2.19 eV, but with an ε₂ of 28 that is too damped to count as a plasmon. The lowest zero that is sharp, or has little loss, is the plasmon at 11.05 eV.", "Up to 8 eV, the mean ε₂ of the transitions between bands has a local peak of 23 at 4.3 eV. For light polarised along a, the ε₂ of the transitions between bands is already over 1 at 0.3 eV, the lowest energy that is looked at, so no onset is given. A clear window, in which it stays under 1 just above the plasmon, is looked for only where the plasmon lies under 5 eV.", "At 633 nm, depending on the polarisation, it reflects 60% along a, 62% along b and 63% along c, a contrast of 3 points.", "The absorption of a small sphere of it in water has no strong, clear peak between 0.5 and 5 eV, but rises to 25 μm² per μm³ by 5 eV. The sphere's plasmon needs ε₁ near −3.5 and a small ε₂.", "From 3.33 eV to 3.77 eV, ε₁ is negative for one polarisation and positive for another, and that is the widest of several such stretches. But to count as hyperbolic it has to be larger in size than ε₂ in both, and no such range is 0.05 eV wide. Within that stretch it comes nearest at 3.38 eV, where ε is −0.66 + 19i along a, 0.72 + 19i along b and 0.22 + 18i along c.", "The remaining notes are on the crystal's structure and ground state.", "Another structure of this formula, one from OQMD in space group P4/mmm, lies 18 meV per atom below the crystal."]}, "run_times": {"this_property": ["r²SCAN single point with independent-particle optics (8 atoms, 480 k-points, 240-point k-mesh for the optics, 137 bands, k·p interpolation between the k-points): 2.3 min on 4 vCPUs (AMD EPYC)."]}}